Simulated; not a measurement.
{"material": "amorphous SiO₂/largely crystalline HfO₂ with an oxide layer of 75% Al and 25% Ce", "family": "dipole layers between amorphous silica and largely crystalline hafnia", "design": {"dopant": "Al", "codopant": "Ce", "share": 25}, "added_cations_1e14_per_cm2": {"Al": 5.44, "Ce": 1.81}, "method": "Learned potentials made this structure. NEP89 quenched the two films, and PET-MAD relaxed them, and then, with every mass set to 25 u, melted the middle of the stack at 5000 K, held it at 3200 K for 4.5 ps, cooled it to 1400 K in 9 ps and then to 100 K, and relaxed it. r²SCAN at 500 eV (PAW, Γ point, dipole correction) then relaxed it for up to 12 steps, towards 0.12 eV/Å. Atoms tagged 0 stayed where the potentials put them, and those tagged 2 moved as one body. The undoped stacks' and crystalline oxides' values were calculated beforehand in the DFT code, with the same PAW files. A threshold shift is the vacuum step of a blank, which is the same stack with a layer of HfO₂, less this stack's.", "check_against_measurements": "This method missed its check: for six elements, differences between mean shifts were 0.32 V off, where 0.25 was allowed and predicting no change gives 0.44. That supports a large change's direction, and not its size. The other quantities are unchecked. Measured with Al alone, in other stacks: +40 mV for each 10¹⁴/cm² (Suarez-Segovia et al., IEEE Electron Device Letters), and +0.12 V for 0.56 nm of its oxide (Zheng et al., IEEE Transactions on Electron Devices, 2022). No measured shift was compared for Ce.", "limits": "There is no silicon channel, gate metal or fixed charge, and the layer was put at the interface by hand. The potentials have no explicit long-range electrostatics. PET-MAD's energies favour large dipoles more than r²SCAN's do, so it probably exaggerates differences between layers. The slab's free faces can set its gap. The melt's height is fixed by an assumed volume for each oxide, which the added thickness mostly repeats.", "note": "This is one small glass. Its step scatters from glass to glass by 0.6 to 1.2 V, depending on the layer, so only the mean of many is a prediction. A state's shares are as the DFT code divides it among the atoms, and another division would give other shares.", "zero_of_the_shifts": "The blank only adds HfO₂ to HfO₂, which should shift nothing, yet its vacuum step lies 0.26 ± 0.05 V from that of the stack with no layer, for an unknown cause. So the zero of these shifts is unsure by about that much, and those from the blank were mostly more negative than the measured ones. This layer's mean shift is negative from the blank and positive from the stack with no layer, so the calculation doesn't show which way it moves a threshold.", "threshold_shift_of_all_cells_V": {"mean": -0.021, "standard_error": 0.073, "cells": 122, "mean_from_the_stack_with_no_layer": 0.248}, "r2SCAN": {"vacuum_step_hafnia_less_silica_eV": -0.7, "slab_gap_eV": 0.76, "highest_filled_state_shares": {"O": 0.96, "Si": 0.0, "Hf": 0.04, "Al": 0.0, "Ce": 0.0}, "lowest_empty_state_shares": {"O": 0.04, "Si": 0.0, "Hf": 0.0, "Al": 0.0, "Ce": 0.96}, "threshold_shift_V": -1.124, "largest_force_left_eV_per_angstrom": 0.096, "dopants": {"Al": {"effective_coordination_number": 4.24, "oxygen_bond_angstrom": 1.784, "share_of_its_oxygens_on_Si": 0.29, "share_of_its_oxygens_on_Hf": 0.67}, "Ce": {"effective_coordination_number": 3.34, "oxygen_bond_angstrom": 2.157, "share_of_its_oxygens_on_Si": 0.33, "share_of_its_oxygens_on_Hf": 0.56}}, "Si_O_Si_bridges": 43, "oxygens_on_one_Si": 10, "O_O_bonds": 0}, "structure_from_the_learned_potentials": {"cell_angstrom": [10.5, 10.5, 29.0], "elements": "O Si O O O O O O Si Si O O O Si O O O Si O O Si O O O Si Si O Si Si Si Si O O O O O O Si Si O Si O Si O O O O O Si Si O O O Si O O O Si O O Si O Si O O Si Si O O O O O Hf O O O Hf O O O O O O O O O Hf O Hf O O O O O O O Hf O O O O O Hf O Hf O O O Hf O Hf Hf Hf O O O Hf O Hf Hf O O O Hf Hf O Hf O Hf O O Hf O O O Hf O Hf Hf Hf O Hf O O Al O O O Al O Al O Al Al O O O O O O O Ce O Ce Al", "tags": "110000110001111101010001101100011000100010010101110001001001010101101000212111222211222212122122111221111212222212121111211221222122111112122111111111111111111111111", "positions_angstrom": [[10.03, 4.287, 12.192], [0.769, 1.166, 9.471], [7.84, 9.416, 5.852], [8.157, 5.403, 7.641], [1.144, 0.239, 6.098], [3.814, 4.537, 5.839], [6.653, 8.512, 10.301], [8.629, 2.135, 12.121], [5.002, 1.686, 6.374], [2.759, 5.348, 6.802], [5.724, 2.92, 5.628], [6.005, 2.589, 12.61], [6.425, 0.784, 10.002], [7.498, 2.547, 13.248], [7.955, 6.325, 11.427], [8.524, 6.84, 14.311], [7.448, 3.324, 9.15], [9.411, 5.575, 11.339], [1.737, 1.59, 8.221], [4.256, 9.691, 10.209], [8.158, 5.497, 6.014], [0.932, 2.723, 5.9], [3.029, 6.828, 6.22], [9.463, 5.04, 9.84], [0.41, 8.128, 11.635], [9.995, 9.21, 8.904], [9.954, 8.667, 10.427], [10.16, 2.638, 11.984], [6.322, 9.556, 6.418], [4.019, 7.942, 6.836], [8.679, 4.283, 8.691], [5.671, 5.97, 10.025], [0.2, 6.514, 11.67], [1.177, 5.092, 6.7], [6.14, 9.698, 8.036], [0.122, 8.522, 5.856], [0.66, 2.17, 13.188], [4.744, 5.787, 8.698], [5.435, 4.437, 6.083], [9.903, 0.354, 8.954], [6.488, 7.036, 11.01], [5.652, 0.36, 5.758], [0.051, 3.935, 6.478], [4.453, 4.8, 12.213], [9.838, 3.474, 7.873], [5.041, 3.025, 10.274], [8.956, 8.503, 7.892], [1.768, 0.255, 10.356], [2.848, 9.785, 11.078], [6.147, 2.271, 9.328], [4.578, 7.365, 8.272], [5.369, 8.294, 6.004], [9.338, 4.465, 5.524], [9.77, 7.858, 14.494], [8.583, 6.984, 5.613], [2.973, 9.179, 6.745], [0.238, 2.326, 10.491], [1.333, 9.26, 6.702], [5.412, 1.902, 7.919], [3.29, 2.663, 12.406], [9.041, 8.372, 6.27], [9.395, 9.171, 15.446], [1.845, 1.586, 6.601], [10.365, 8.58, 13.106], [5.596, 4.886, 7.645], [4.727, 3.257, 11.866], [5.832, 9.777, 9.646], [3.397, 1.702, 6.191], [1.978, 8.388, 11.285], [3.217, 5.222, 8.384], [0.969, 8.95, 8.259], [6.674, 5.241, 5.384], [6.534, 7.813, 23.19], [9.508, 9.412, 20.016], [10.49, 6.074, 23.563], [1.287, 6.12, 19.58], [9.836, 0.736, 19.305], [1.017, 0.798, 18.37], [2.432, 9.571, 23.61], [5.237, 9.562, 23.559], [2.751, 4.315, 21.786], [0.032, 4.326, 21.6], [3.851, 9.903, 20.008], [0.431, 7.069, 15.274], [2.433, 6.065, 23.604], [8.007, 0.816, 21.799], [6.533, 0.814, 23.186], [7.679, 9.567, 23.616], [2.769, 2.564, 17.042], [0.038, 0.817, 21.603], [7.726, 5.012, 16.473], [10.483, 2.578, 23.554], [2.757, 0.816, 21.795], [6.153, 9.898, 18.626], [5.288, 7.807, 21.601], [8.009, 7.82, 21.805], [2.798, 1.304, 13.818], [6.347, 2.228, 16.41], [4.45, 1.182, 14.701], [5.28, 4.312, 21.593], [2.427, 2.57, 23.605], [6.078, 9.75, 15.724], [7.521, 3.2, 17.493], [6.529, 2.45, 19.134], [2.574, 10.069, 18.564], [0.04, 7.832, 21.61], [1.602, 3.434, 18.343], [8.004, 4.322, 21.793], [3.871, 6.064, 22.076], [7.674, 2.567, 23.605], [9.122, 6.07, 22.089], [1.283, 4.319, 23.183], [4.158, 5.353, 16.046], [5.286, 0.809, 21.598], [1.589, 8.481, 19.22], [5.236, 6.058, 23.555], [2.89, 6.943, 18.576], [9.446, 2.677, 19.817], [8.331, 6.195, 18.104], [5.572, 8.694, 17.22], [5.232, 2.565, 23.552], [4.825, 6.684, 17.365], [3.122, 3.627, 15.261], [1.289, 7.82, 23.193], [1.284, 0.819, 23.188], [4.037, 5.904, 19.869], [3.873, 9.566, 22.082], [7.679, 6.063, 23.614], [9.117, 2.571, 22.08], [2.295, 5.922, 16.945], [10.489, 9.578, 23.574], [3.867, 2.566, 22.075], [0.61, 4.45, 15.098], [4.065, 2.608, 20.017], [4.329, 3.95, 17.561], [0.288, 4.404, 19.44], [10.034, 5.112, 17.647], [6.529, 4.314, 23.181], [5.258, 0.927, 19.474], [9.126, 9.57, 22.094], [2.758, 7.818, 21.798], [5.152, 4.233, 19.467], [9.287, 2.531, 16.772], [9.277, 6.147, 19.956], [8.867, 8.915, 17.142], [7.841, 3.977, 13.874], [3.851, 1.076, 17.866], [8.948, 0.103, 17.588], [6.073, 0.923, 15.27], [7.576, 1.307, 14.31], [0.024, 7.704, 19.726], [5.766, 5.678, 14.722], [7.55, 5.44, 14.768], [4.821, 6.112, 13.281], [7.448, 7.83, 17.28], [1.68, 1.311, 15.649], [5.65, 7.275, 12.348], [3.301, 6.138, 14.23], [6.965, 4.913, 18.857], [9.837, 7.729, 17.998], [3.038, 10.297, 12.592], [1.841, 4.584, 13.565], [3.469, 8.721, 17.439], [9.898, 1.099, 15.564], [0.62, 5.711, 16.348]]}, "structure_after_r2SCAN": {"cell_angstrom": [10.5, 10.5, 29.0], "elements": "O Si O O O O O O Si Si O O O Si O O O Si O O Si O O O Si Si O Si Si Si Si O O O O O O Si Si O Si O Si O O O O O Si Si O O O Si O O O Si O O Si O Si O O Si Si O O O O O Hf O O O Hf O O O O O O O O O Hf O Hf O O O O O O O Hf O O O O O Hf O Hf O O O Hf O Hf Hf Hf O O O Hf O Hf Hf O O O Hf Hf O Hf O Hf O O Hf O O O Hf O Hf Hf Hf O Hf O O Al O O O Al O Al O Al Al O O O O O O O Ce O Ce Al", "tags": "110000110001111101010001101100011000100010010101110001001001010101101000212111222211222212122122111221111212222212121111211221222122111112122111111111111111111111111", "positions_angstrom": [[10.111, 4.306, 12.12], [0.778, 1.158, 9.462], [7.84, 9.416, 5.852], [8.157, 5.403, 7.641], [1.144, 0.239, 6.098], [3.814, 4.537, 5.839], [6.704, 8.549, 10.253], [8.576, 2.255, 11.924], [5.002, 1.686, 6.374], [2.759, 5.348, 6.802], [5.724, 2.92, 5.628], [5.977, 2.745, 12.506], [6.417, 0.815, 10.006], [7.492, 2.696, 13.08], [7.994, 6.364, 11.384], [8.526, 6.967, 14.195], [7.448, 3.324, 9.15], [9.446, 5.602, 11.316], [1.737, 1.59, 8.221], [4.27, 9.703, 10.182], [8.158, 5.497, 6.014], [0.932, 2.723, 5.9], [3.029, 6.828, 6.22], [9.477, 5.062, 9.817], [0.438, 8.158, 11.594], [9.995, 9.21, 8.904], [9.955, 8.644, 10.401], [10.137, 2.666, 11.896], [6.322, 9.556, 6.418], [4.019, 7.942, 6.836], [8.679, 4.283, 8.691], [5.717, 5.978, 9.993], [0.232, 6.543, 11.668], [1.177, 5.092, 6.7], [6.14, 9.698, 8.036], [0.122, 8.522, 5.856], [0.539, 2.102, 13.133], [4.744, 5.787, 8.698], [5.435, 4.437, 6.083], [9.903, 0.354, 8.954], [6.538, 7.073, 10.944], [5.652, 0.36, 5.758], [0.051, 3.935, 6.478], [4.333, 4.869, 12.097], [9.838, 3.474, 7.873], [4.998, 3.08, 10.18], [8.956, 8.503, 7.892], [1.771, 0.259, 10.366], [2.878, 9.801, 11.069], [6.144, 2.288, 9.31], [4.578, 7.365, 8.272], [5.369, 8.294, 6.004], [9.338, 4.465, 5.524], [9.744, 8.014, 14.384], [8.583, 6.984, 5.613], [2.973, 9.179, 6.745], [0.272, 2.356, 10.437], [1.333, 9.26, 6.702], [5.412, 1.902, 7.919], [3.257, 2.691, 12.289], [9.041, 8.372, 6.27], [9.346, 9.358, 15.27], [1.845, 1.586, 6.601], [10.358, 8.704, 13.002], [5.596, 4.886, 7.645], [4.673, 3.33, 11.756], [5.845, 9.803, 9.638], [3.397, 1.702, 6.191], [2.012, 8.4, 11.262], [3.217, 5.222, 8.384], [0.969, 8.95, 8.259], [6.674, 5.241, 5.384], [6.574, 8.008, 22.94], [9.579, 9.625, 19.763], [10.53, 6.269, 23.314], [1.337, 6.37, 19.366], [10.043, 0.95, 19.124], [1.246, 1.112, 18.237], [2.472, 9.766, 23.361], [5.277, 9.757, 23.31], [2.791, 4.51, 21.537], [0.071, 4.521, 21.35], [3.942, 10.074, 19.754], [0.43, 7.291, 15.173], [2.473, 6.26, 23.355], [8.047, 1.011, 21.55], [6.573, 1.009, 22.937], [7.719, 9.762, 23.367], [2.79, 2.707, 16.934], [0.078, 1.012, 21.354], [7.804, 5.098, 16.306], [10.523, 2.773, 23.304], [2.796, 1.01, 21.546], [6.272, 10.097, 18.385], [5.328, 8.002, 21.352], [8.049, 8.015, 21.556], [2.889, 1.363, 13.772], [6.605, 2.304, 16.407], [4.558, 1.409, 14.606], [5.32, 4.507, 21.344], [2.467, 2.765, 23.356], [6.139, 9.914, 15.514], [7.769, 3.336, 17.469], [6.623, 2.657, 19.052], [2.7, 10.241, 18.302], [0.079, 8.026, 21.361], [1.683, 3.71, 18.174], [8.043, 4.516, 21.544], [3.911, 6.26, 21.827], [7.714, 2.762, 23.356], [9.161, 6.265, 21.84], [1.323, 4.514, 22.934], [4.194, 5.484, 15.899], [5.326, 1.004, 21.349], [1.64, 8.716, 18.956], [5.276, 6.253, 23.306], [2.948, 7.138, 18.363], [9.458, 2.887, 19.44], [8.384, 6.385, 17.876], [5.651, 8.869, 17.016], [5.272, 2.76, 23.303], [4.9, 6.823, 17.148], [3.077, 3.724, 15.082], [1.329, 8.015, 22.944], [1.324, 1.014, 22.938], [4.086, 6.08, 19.626], [3.912, 9.761, 21.832], [7.719, 6.258, 23.365], [9.156, 2.766, 21.83], [2.346, 6.096, 16.745], [10.529, 9.773, 23.325], [3.907, 2.761, 21.826], [0.644, 4.671, 14.852], [4.115, 2.784, 19.756], [4.372, 4.068, 17.34], [0.352, 4.655, 19.237], [10.091, 5.298, 17.429], [6.569, 4.51, 22.932], [5.359, 1.121, 19.245], [9.165, 9.766, 21.844], [2.797, 8.013, 21.549], [5.231, 4.408, 19.248], [9.471, 2.722, 16.444], [9.326, 6.341, 19.717], [8.904, 9.145, 17.002], [7.881, 4.138, 13.638], [3.987, 1.237, 17.613], [9.153, 0.344, 17.373], [6.171, 1.114, 15.201], [7.612, 1.48, 14.156], [0.086, 7.927, 19.493], [5.788, 5.707, 14.552], [7.579, 5.538, 14.625], [4.821, 6.174, 13.149], [7.508, 8.02, 17.067], [1.721, 1.372, 15.512], [5.672, 7.331, 12.255], [3.307, 6.256, 14.07], [7.056, 5.08, 18.669], [9.879, 7.932, 17.793], [3.116, 10.324, 12.573], [1.934, 4.67, 13.382], [3.559, 8.872, 17.182], [9.941, 1.238, 15.282], [0.682, 5.885, 16.144]]}, "run_times": ["melt and quench of 2 cells with the learned potential PET-MAD, 64 runs (165 atoms): 2,062 to 5,563 s each on 4 vCPUs (AMD EPYC, Intel Xeon).", "r²SCAN relaxation, 128 runs (165 atoms): 349 to 7,947 s each on 16 vCPUs (AMD EPYC, Intel Xeon).", "HSE06 single point, 4 runs (165 atoms): 695 to 924 s each on 16 vCPUs (AMD EPYC)."]}